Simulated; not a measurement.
{"material": "amorphous Sb₂₁Ge₁₂Se₅₀Te₁₇", "family": "selector and phase-change alloys", "design": {"base": "Se", "second": "Te", "second_percent": 17, "third": "Ge", "third_percent": 12, "fourth": "Sb", "fourth_percent": 21}, "nominal_atomic_percent": {"Ge": 12.0, "Sb": 21.0, "Se": 50.0, "Te": 17.0}, "method": "One cell of this glass, which learned potentials quenched from the melt and DFT then relaxed. One cell's values scatter about the glass's. The melts were cooled under a load, which was chosen to bring six trial glasses near their measured densities. So fast a quench leaves more disorder than a real glass has, and the composition may really crystallise or unmix. VASP then calculated the cells in r²SCAN+rVV10 at one k-point, without spin. A cell counts as relaxed if no force is over 0.15 eV/Å. A learned potential proposes how the ions follow a strain or a field, and directions in which it slides are pinned. That can leave one cell's modulus a fifth too high. The moduli are Voigt's averages, an upper bound. Neighbours are counted within 0.4 Å of the sum of their covalent radii but not across four-membered rings, and their means are over the atoms. The mean bond length averages each kind of bond's median. The formation energy is from the elements' crystals and molecules, whose runs had their own cutoff and k-meshes, with no correction. The electrons' responses are plain r²SCAN's. The spectrum is of independent electrons on a finer mesh, with the empty bands raised by HSE06's shift. Tauc's line is fitted where α is 100,000 to 400,000 per cm. The index is at 1550 nm, from that spectrum alone. The index leaves out the defects' absorption, below the Tauc gap or under 0.25 eV in r²SCAN. A nearly gapless cell's index can be a fifth from the others'.", "check_against_measurements": {"summary": "Against measurements on chalcogenide films and glasses, this method's mean error, and its root-mean-square error in a change, were: density 3% low and 4% (32 cases, and 1 with no value); Young's modulus 14% low and 20% (32 cases); index 7% high and 11% (18 cases); dielectric constant κ 4% high and 24% (8 cases, and 2 with no value); Tauc gap 22% low and 29% (27 cases). Over amorphous materials of all sorts, they were 1% high and 2% for 50 bond lengths, and 1% high and 13% for 53 coordination numbers. Between like materials the Tauc gap did no better than predicting no change. There were too few cases to judge dielectric constant κ. No formation energy or thermal conductivity was compared.", "properties": {"density": {"bar": "met", "least_change_taken_as_resolved": "10%"}, "Young's modulus": {"bar": "missed, with an error in a change of 20%, against a bar of 13% and 44% for predicting no change", "least_change_taken_as_resolved": "22%"}, "refractive index": {"bar": "missed, with an error in a change of 11%, against a bar of 3.5% and 22% for predicting no change", "least_change_taken_as_resolved": "13%"}, "mean bond length": {"bar": "missed, with an error in a change of 2.7% among films, against a bar of 2% and 22% for predicting no change", "least_change_taken_as_resolved": "4%"}, "mean coordination number": {"bar": "missed, with an error in a change of 13% (15% among films), against a bar of 10% and 69% for predicting no change", "least_change_taken_as_resolved": "17%"}}, "failed": {"Tauc gap, between like materials": "an error in a change of 29%, against a bar of 9% and 24% for predicting no change"}}, "atoms_in_the_cell": {"Ge": 12, "Sb": 22, "Se": 51, "Te": 17}, "density_g_per_cm3": 5.016, "youngs_modulus_gpa": 18.546, "mean_coordination": 2.549, "mean_bond_length_angstrom": 2.582, "formation_energy_ev_per_atom": -0.125, "bulk_modulus_gpa": 16.193, "shear_modulus_gpa": 7.084, "failures": [], "structure_from_the_learned_potential": {"cubic_cell_side_angstrom": 14.755, "positions_angstrom": {"Ge": [[3.8, 2.697, 12.045], [3.472, 6.371, 11.883], [1.574, 9.097, 1.314], [10.919, 11.071, 8.107], [3.821, 12.707, 5.853], [13.506, 12.643, 6.332], [0.401, 12.197, 14.02], [5.561, 4.947, 14.271], [6.719, 5.223, 2.798], [12.47, 1.39, 2.166], [10.321, 2.996, 11.712], [4.01, 10.138, 3.111]], "Sb": [[8.599, 2.888, 7.742], [12.443, 1.396, 6.148], [0.792, 11.407, 10.769], [9.349, 2.46, 2.927], [1.6, 2.289, 8.855], [7.993, 10.203, 11.431], [9.162, 13.775, 9.783], [13.766, 12.589, 2.898], [6.643, 14.083, 4.371], [13.627, 6.599, 2.365], [3.728, 3.137, 4.126], [9.753, 6.733, 11.259], [10.111, 9.426, 2.126], [12.654, 8.182, 6.337], [6.268, 8.779, 3.86], [4.718, 1.672, 0.796], [10.82, 0.163, 13.443], [8.257, 12.363, 1.223], [13.641, 4.669, 7.349], [2.376, 7.899, 9.246], [7.846, 6.399, 6.612], [4.884, 12.457, 11.079]], "Se": [[0.872, 6.895, 0.643], [0.668, 12.315, 5.018], [7.414, 0.975, 9.021], [9.256, 2.19, 13.675], [11.713, 5.796, 5.909], [1.859, 8.088, 11.792], [12.172, 4.458, 12.217], [13.374, 1.823, 14.741], [1.652, 13.549, 9.598], [4.985, 7.106, 13.524], [7.842, 9.873, 0.68], [7.885, 7.999, 9.994], [2.701, 10.821, 6.797], [13.619, 12.43, 12.208], [8.595, 5.943, 4.078], [7.659, 5.154, 0.604], [5.344, 10.157, 12.1], [0.535, 13.941, 0.729], [10.599, 11.147, 10.44], [14.08, 0.415, 3.546], [13.589, 14.513, 7.753], [3.696, 9.978, 0.721], [3.867, 12.528, 3.434], [3.271, 0.866, 13.442], [11.328, 0.977, 10.921], [14.552, 2.909, 5.722], [5.988, 3.547, 12.416], [6.394, 4.29, 7.231], [7.117, 11.929, 9.592], [1.85, 9.285, 3.677], [6.051, 12.874, 6.597], [11.787, 3.387, 3.27], [11.783, 12.456, 4.763], [14.439, 10.134, 0.267], [2.125, 4.424, 12.442], [10.382, 0.222, 1.938], [11.813, 7.09, 9.647], [8.057, 11.986, 3.827], [9.948, 13.132, 7.374], [2.55, 14.7, 6.201], [8.72, 13.134, 12.957], [2.402, 11.616, 12.837], [13.335, 10.937, 7.994], [8.857, 4.286, 10.343], [3.728, 4.15, 0.746], [4.325, 6.262, 9.687], [5.942, 8.15, 6.394], [6.235, 2.974, 3.436], [4.044, 2.257, 9.758], [2.972, 1.144, 2.636], [11.832, 2.836, 8.245]], "Te": [[13.239, 8.031, 11.578], [0.491, 0.698, 10.877], [6.376, 14.264, 13.037], [13.105, 9.079, 3.624], [10.016, 9.248, 6.52], [4.09, 10.233, 8.951], [12.337, 4.231, 14.716], [0.477, 4.657, 9.956], [11.199, 11.727, 0.983], [10.987, 7.466, 0.263], [11.128, 9.255, 12.863], [0.968, 6.554, 6.32], [1.11, 5.654, 3.784], [5.317, 13.204, 0.64], [4.641, 6.691, 2.913], [4.516, 1.588, 6.369], [8.93, 0.99, 5.353]]}}, "structure_relaxed_by_dft": {"cubic_cell_side_angstrom": 14.777, "positions_angstrom": {"Ge": [[3.904, 2.797, 12.116], [3.685, 6.552, 11.97], [1.552, 9.235, 1.548], [10.987, 11.237, 8.091], [3.61, 12.835, 5.909], [13.464, 12.719, 6.185], [0.505, 12.378, 14.303], [5.672, 4.952, 14.383], [6.832, 5.309, 2.885], [12.478, 1.784, 2.02], [10.353, 2.639, 11.457], [4.051, 10.148, 3.262]], "Sb": [[8.681, 2.825, 7.408], [12.494, 1.537, 6.298], [0.656, 11.504, 10.975], [9.094, 1.952, 2.473], [1.607, 2.314, 9.009], [8.039, 9.876, 11.511], [9.006, 13.625, 9.78], [13.673, 13.181, 2.782], [6.451, 14.015, 4.381], [13.684, 6.528, 2.249], [3.792, 3.22, 4.12], [9.844, 6.277, 11.248], [9.789, 9.149, 2.075], [12.538, 8.177, 6.304], [6.376, 8.855, 3.93], [4.889, 1.614, 0.824], [10.779, 14.613, 13.353], [8.197, 12.339, 1.306], [13.645, 4.81, 7.604], [2.132, 7.666, 9.298], [7.992, 6.477, 6.651], [5.002, 12.028, 10.677]], "Se": [[0.669, 7.283, 0.468], [0.516, 12.417, 4.716], [7.516, 1.065, 8.82], [9.432, 2.029, 13.571], [11.684, 5.73, 6.074], [2.018, 8.204, 11.855], [12.457, 3.779, 11.628], [13.81, 2.28, 0.108], [1.539, 13.631, 9.773], [5.221, 7.153, 13.64], [7.55, 9.882, 0.724], [7.807, 7.546, 10.261], [2.255, 11.177, 6.994], [13.625, 12.543, 12.535], [8.733, 6.062, 4.105], [7.784, 5.066, 0.686], [5.471, 10.165, 12.338], [0.776, 14.235, 0.847], [10.632, 11.307, 10.421], [14.007, 0.968, 3.604], [13.722, 14.538, 7.675], [3.683, 10.016, 0.875], [3.8, 12.531, 3.519], [3.443, 0.907, 13.462], [11.113, 0.484, 10.678], [14.589, 3.059, 5.989], [6.108, 3.597, 12.49], [6.537, 4.343, 7.158], [7.209, 11.268, 9.427], [1.971, 9.132, 3.887], [5.825, 12.925, 6.714], [11.132, 3.556, 2.863], [11.675, 12.654, 4.716], [14.468, 10.679, 1.056], [2.3, 4.603, 12.546], [10.776, 0.062, 1.685], [11.656, 7.146, 9.582], [7.925, 11.947, 3.931], [10.006, 13.311, 7.406], [2.428, 0.122, 6.145], [8.684, 12.949, 13.06], [2.326, 11.604, 12.999], [13.381, 11.001, 7.872], [8.816, 4.047, 10.262], [3.825, 4.147, 0.792], [4.369, 6.415, 9.7], [6.02, 8.164, 6.46], [6.341, 3.093, 3.602], [4.081, 2.376, 9.821], [3.115, 1.161, 2.68], [12.009, 2.908, 8.531]], "Te": [[13.246, 7.741, 11.525], [0.478, 0.787, 11.1], [6.414, 14.239, 12.905], [12.941, 8.948, 3.573], [9.968, 9.434, 6.516], [3.898, 10.061, 8.624], [12.702, 4.446, 14.083], [0.666, 4.795, 10.16], [11.001, 11.433, 1.027], [10.733, 7.364, 0.089], [11.8, 9.374, 13.217], [0.902, 6.652, 6.267], [1.066, 5.548, 3.789], [5.247, 13.25, 0.445], [4.736, 6.76, 2.953], [4.436, 1.68, 6.432], [8.895, 0.791, 5.108]]}}, "run_times": ["melt and quench on a learned NEP in LAMMPS, and an anneal on PET-MAD-S 1.6, 6 runs (98 to 102 atoms): 1,063 to 1,152 s each on 4 vCPUs (AMD EPYC).", "r²SCAN+rVV10 relaxation in VASP, 6 runs (98 to 102 atoms): 468 to 2,117 s each on 16 vCPUs (AMD EPYC, Intel Xeon).", "r²SCAN response to a field in VASP, 3 runs (98 to 102 atoms): 1,544 to 5,396 s each on 16 vCPUs (AMD EPYC, Intel Xeon).", "r²SCAN+rVV10 force constants in VASP, 2 runs (98 to 102 atoms): 711 to 735 s each on 16 vCPUs (AMD EPYC, Intel Xeon).", "r²SCAN+rVV10 elastic constants in VASP, 5 runs (98 to 102 atoms): 819 to 1,299 s each on 16 vCPUs (AMD EPYC).", "HSE06 levels in VASP, 4 runs (98 to 102 atoms): 204 to 354 s each on 16 vCPUs (AMD EPYC).", "r²SCAN optical spectrum in VASP, 4 runs (98 to 102 atoms): 540 to 865 s each on 16 vCPUs (AMD EPYC, Intel Xeon).", "r²SCAN response to a field in VASP, with no result: 76 s on 16 vCPUs (Intel Xeon).", "r²SCAN+rVV10 force constants in VASP, with no result: 280 s on 16 vCPUs (AMD EPYC).", "r²SCAN+rVV10 elastic constants in VASP, with no result: 236 s on 16 vCPUs (Intel Xeon)."]}